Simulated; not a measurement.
{"formula": "CaMg2Bi2", "space_group": "P-3m1", "property": "relaxed structure and ground state", "method": {"name": "r²SCAN0", "program": "dft", "in_general": "The crystal is relaxed with density functional theory in a plane-wave PAW code, using r²SCAN0, a hybrid of r²SCAN with a quarter of exact exchange, with spin. DFT starts from a learned potential's guess (PET-MAD or PET-OMat) where that lies near the starting structure, and from the starting structure too where the guess goes far. A few collinear magnetic orders are tried wherever a moment survives, and the relaxation keeps the starting symmetry unless such an order lowers it. All this is at 0 K, for perfectly ordered crystals, without zero-point energy, spin–orbit coupling, a Hubbard U or long-range dispersion forces. Here r²SCAN relaxes each crystal first and searches its magnetic orders. r²SCAN0 then relaxes it again on a coarser k-mesh, and its energy is corrected to the usual mesh by the change that r²SCAN shows between the two. In HSE06, where we tested it, that leaves an error of about 2 meV per atom in an insulator, and up to 20 in a metal. Where both functionals give a crystal no moments and a gap of over 0.15 eV, and r²SCAN shows that the coarser mesh displaces its structure, that is corrected in the same way.", "caveats": ["Spin–orbit coupling, which is left out, may narrow this gap. In our tests on 266 insulators with bismuth, pooled over methods from PBE and r²SCAN to hybrids and G₀W₀, it took 0.45 eV off the gap in the median, and up to 1.7."]}, "values": {"volume_Å3_per_atom": 29.83, "density_g_per_cm3": 5.64, "formation_energy_eV_per_atom": -0.802, "band_gap_eV": 2.05, "least_direct_gap_eV": 2.05, "magnetic_order": "none"}, "structure": {"cell": {"a": 4.731, "c": 7.694}, "sites": [["Ca", "1a", 0, 0, 0], ["Mg", "2d", "1/3", "2/3", 0.3714], ["Bi", "2d", "1/3", "2/3", 0.7565]], "relaxed_in": "r²SCAN0", "starting_structure": "a measured one from the Crystallography Open Database", "before_relaxation": {"space_group": "P-3m1", "cell": {"a": 4.724, "c": 7.651}, "sites": [["Ca", "1a", 0, 0, 0], ["Mg", "2d", "1/3", "2/3", 0.3699], ["Bi", "2d", "1/3", "2/3", 0.7587]]}}, "measured": ["Measured at 173 K: a = 4.724 Å and c = 7.651 Å (May et al., Inorganic Chemistry, 2011; COD 4326718). The relaxed volume is 0.9% larger. In the measured cell, the relaxed fractional coordinates put every atom within 0.02 Å of its measured place."], "notes_on_the_results": {"notes": ["Relaxed CaMg₂Bi₂: space group P-3m1, 5 atoms in the primitive cell, 29.83 Å³ per atom, 5.64 g/cm³", "Neighbours: Ca has 6 Bi at 3.31 Å [octahedron]. Mg has 4 Bi (3 at 2.90 and 1 at 2.96 Å) and 3 Mg at 3.37 Å. Bi has 4 Mg (3 at 2.90 and 1 at 2.96 Å) and 3 Ca at 3.31 Å. The shortest Ca–Mg distance is 3.95 Å.", "Formation energy: −0.802 eV per atom, from fcc Ca (space group Fm-3m), hcp Mg (space group P6_3/mmc) and rhombohedral Bi (space group R-3m).", "Magnetism: no moments.", "r²SCAN had relaxed the crystal to 30.12 Å³ per atom.", "Band gap (r²SCAN0): 2.05 eV, direct, at Γ. Spin–orbit coupling, which is left out, may narrow this gap. In our tests on 266 insulators with bismuth, pooled over methods from PBE and r²SCAN to hybrids and G₀W₀, it took 0.45 eV off the gap in the median, and up to 1.7. On this structure r²SCAN's gap is 1.11 eV, from Γ to M, and its least direct gap is 1.20 eV."]}, "run_times": {"this_calculation": ["r²SCAN single point, 4 runs (5 atoms): from 4 s (36 k-points) to 8 s (288 k-points) on 4 vCPUs (Intel Xeon), summing to 23 s.", "r²SCAN relaxation (5 atoms, 75 k-points, 4 steps): 6 s on 4 vCPUs (Intel Xeon).", "r²SCAN0 relaxation (5 atoms, 36 k-points, 4 steps): 32 s on 16 vCPUs (Intel Xeon).", "r²SCAN single point with band energies, 2 runs (5 atoms, 75 k-points): 5 s (bands at 25 k-points) and 7 s (bands at 68 k-points) on 4 vCPUs (Intel Xeon).", "r²SCAN0 single point (5 atoms, 144 k-points): 10 s on 16 vCPUs (AMD EPYC).", "Together these used 14 vCPU-minutes."]}}